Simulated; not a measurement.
{"title": "H₂O forming from OH and a neighbouring OH, on bare α-Al₂O₃(0001) (after 2 HF)", "sort": "an anion's removal by a neighbour's proton", "process": "chemical etching, by neutral molecules or atoms in a vacuum, with no ions, light or solvent", "equation": "*OH + *OH → *O + H₂O(g)", "notation": "A star marks an atom that is bound to the rest of the solid, a dot a dangling bond, and (g) one molecule or atom in the gas.", "surface": "bare α-Al₂O₃(0001). The surface had already been through *Al + *O + HF(g) → *Al–F + *O–H. Then came *Al + *O + HF(g) → *Al–F + *O–H. Each earlier step gave the lowest such product that a search found, whatever its barrier. Their halogens were then tried in other places nearby, which gave no form over 0.1 eV lower.", "series": [{"series": "An anion takes a neighbour's proton and leaves (the earlier steps: 2 × HF)", "what_changes": "the surface and its site", "here": "bare α-Al₂O₃(0001); OH"}], "method": {"slab": "The slab was cut from the bulk crystal, with 4 Al–O₃–Al layers, of which the lowest is held. Its back is bare and relaxed. For this record DFT relaxed all but the 35 held atoms of the slab's 144 (Al₅₆H₂O₈₄F₂), in a periodic cell of 12.58 by 12.58 Å at 120° (1.37 nm²) that is 22.5 Å high.", "dft": "Plane-wave PAW DFT, with a cutoff of 570 eV (around which the plane waves fade out), the Γ point alone, Gaussian smearing of 0.01 eV and a dipole correction. Each gas is one molecule in a box, at the same cutoff. Structures were converged on r²SCAN+rVV10's own forces, to 0.03 eV/Å unless a doubt says otherwise, by our optimiser, in which a learned potential only chooses the next point. Each energy is then a single point with a search for lower electronic states, magnetic ones included. The values in HSE06-D3(BJ), rev-vdW-DF2, RPBE and ωB97M-V are such single points on r²SCAN+rVV10's structures, and not those methods' own minima or saddles. RPBE has no dispersion term, so can put a state that dispersion binds, as it does a large adsorbed molecule, far too high.", "search": "Paths were searched with the potential PET-MAD (PET-MAD-S 1.6, learned from r²SCAN without spin), with D3(BJ) added. From 2 choices of reacting atoms it relaxed 96 poses with the bonds half made, tried to climb from 3 of them to saddles, and drove the bonds from 10 other starts, and found 12 paths, repeats included. 4 of the lowest paths were then tried in DFT. The record gives the lowest, preferring those without side reactions. Each saddle has a negative curvature in DFT, and was followed down on both sides. A lower path, or another reaction altogether, may exist. Beside those counts, a second search from 22 new starts, with another learned potential, offered DFT two further paths. The path that is given came from it. The lowest product was also sought by a second search, from new starts.", "zero_point_terms": "They are harmonic, from the vibrations of 20 atoms at and around the reacting bonds, with all the others held.", "warnings": "The optimiser's points go through the program's interface for dynamics, which can warn of a trajectory's energy whenever the search jumps to an unrelated structure. A real change of electronic state at a given structure shows against its single point, and is then listed as a doubt."}, "known_errors": ["This sort of step hasn't been checked against measurements. Where 17 saddles from the same search were set against experiments, mostly for small molecules on silicon and metals, r²SCAN+rVV10's energy from the gas was off by 0.38 eV on average (70% of their mean size), and too low in 16.", "In a random 44 steps with a whole barrier, a harder search from another seed moved that by a mean 0.04 eV (3%), and lowered no highest saddle by over 0.05 eV, but in two it found only a barrier 0.3 or 0.5 eV (5 or 48%) higher. Of eight with a partial or stray path, it lowered one by 1.05 eV (75% of those barriers' mean). Of 11 with no barrier, it gave a saddle in one. ", "Energies are electronic ones, extrapolated to no smearing, with no zero-point, thermal or entropy terms and no spin–orbit coupling. They hold for this slab and coverage, and the slab's size wasn't varied for this case.", "A surface that earlier steps prepared may not be in its lowest form. "], "reacting_bonds": {"mechanism_searched": "A proton moves from OH to OH, which leaves as H₂O.", "site_and_mechanism": "directly", "bonds_to_form": ["O123–H142"], "bonds_to_break": ["O113–H142"], "bonds_free_to_break_or_stay": ["O123–Al102", "O123–Al109", "O123–Al136"]}, "outcome": "One saddle was found on the path. The step's largest rise is from the surface before the step to the products apart.", "values": [{"quantity": "barrier", "definition": "The energy of the saddle less that of the surface before the step.", "eV": {"r²SCAN+rVV10": 1.55, "HSE06-D3(BJ)": 1.52, "rev-vdW-DF2": 1.4, "RPBE": 1.15, "ωB97M-V": 1.56}, "agreement": "The slab's 4 methods with dispersion span 0.16 eV, or 10% of r²SCAN+rVV10's value.", "zero_point_term_to_add_eV": {"r²SCAN+rVV10": -0.05}}, {"quantity": "reverse barrier", "definition": "The energy of the saddle less that of the path's end.", "eV": {"r²SCAN+rVV10": 0.03, "HSE06-D3(BJ)": 0.04, "rev-vdW-DF2": 0.04, "RPBE": 0.04, "ωB97M-V": 0.02}, "agreement": "The slab's 4 methods with dispersion span 0.02 eV.", "zero_point_term_to_add_eV": {"r²SCAN+rVV10": -0.01}}, {"quantity": "largest rise", "definition": "Each method's own largest rise from one state to a later one, between the reactants and the products, among the states that it calculated. In r²SCAN+rVV10 it's from the surface before the step to the products apart. In r²SCAN+rVV10 its surface after the step lies 0.73 eV above the lowest product found, so a better way to the gas may need up to that much less.", "eV": {"r²SCAN+rVV10": 2.92, "HSE06-D3(BJ)": 2.82, "rev-vdW-DF2": 2.54, "RPBE": 1.66, "ωB97M-V": 2.91}, "agreement": "The slab's 4 methods with dispersion span 0.38 eV, or 13% of r²SCAN+rVV10's value.", "zero_point_term_to_add_eV": {"r²SCAN+rVV10": -0.16}}, {"quantity": "reaction energy", "definition": "The energy of the products apart less that of the surface before the step. It's negative where the step releases energy. The surface after was relaxed from this path's end, and may not be in its lowest form.", "eV": {"r²SCAN+rVV10": 2.92, "HSE06-D3(BJ)": 2.82, "rev-vdW-DF2": 2.54, "RPBE": 1.66, "ωB97M-V": 2.91}, "agreement": "The slab's 4 methods with dispersion agree on the sign, and span 0.38 eV, or 13% of r²SCAN+rVV10's value. RPBE, without dispersion, has the same sign as r²SCAN+rVV10.", "zero_point_term_to_add_eV": {"r²SCAN+rVV10": -0.16}}, {"quantity": "reaction energy to the lowest product found", "definition": "The same equation's energy, to the lowest product of a separate search over sites and conformers, which a learned potential proposed and DFT relaxed. No path to that product was calculated. This case's series take this value. Its route or site: directly. In it Al102 is bonded to O83, O95, O130, O88, O116 and F141; Al109 is bonded to O113, O128, F141, O80, O93 and O88; O113 is bonded to Al134, Al109 and Al99; Al136 is bonded to F143, O127, O115 and F141. The lowest product also has Al102–F141, Al109–F141 and Al136–F141 formed, and Al134–F141 parted, which its energy includes.", "eV": {"r²SCAN+rVV10": 2.19, "HSE06-D3(BJ)": 2.19, "rev-vdW-DF2": 2.03, "RPBE": 1.62, "ωB97M-V": 2.15}, "agreement": "The slab's 4 methods with dispersion agree on the sign, and span 0.16 eV, or 7% of r²SCAN+rVV10's value. RPBE, without dispersion, has the same sign as r²SCAN+rVV10."}, {"quantity": "reaction energy before anything leaves", "definition": "The energy of the path's end less that of the surface before the step.", "eV": {"r²SCAN+rVV10": 1.52, "HSE06-D3(BJ)": 1.48, "rev-vdW-DF2": 1.36, "RPBE": 1.11, "ωB97M-V": 1.55}, "agreement": "The slab's 4 methods with dispersion agree on the sign, and span 0.19 eV, or 12% of r²SCAN+rVV10's value. RPBE, without dispersion, has the same sign as r²SCAN+rVV10.", "zero_point_term_to_add_eV": {"r²SCAN+rVV10": -0.04}}, {"quantity": "desorption energy of what leaves", "definition": "The energy of the products apart less that of the path's end. It includes the surface's relaxation afterwards, and no barrier to it was searched for. In r²SCAN+rVV10 its surface after the step lies 0.73 eV above the lowest product found, so a better way to the gas may need up to that much less.", "eV": {"r²SCAN+rVV10": 1.4, "HSE06-D3(BJ)": 1.34, "rev-vdW-DF2": 1.19, "RPBE": 0.54, "ωB97M-V": 1.36}, "agreement": "The slab's 4 methods with dispersion agree on the sign, and span 0.21 eV, or 15% of r²SCAN+rVV10's value. RPBE, without dispersion, has the same sign as r²SCAN+rVV10.", "zero_point_term_to_add_eV": {"r²SCAN+rVV10": -0.12}}], "rate_constants": {"about": "log₁₀ of rates in s⁻¹ over one saddle at one site, by harmonic transition-state theory. Each takes its method's energies, and r²SCAN+rVV10's quantum vibrations of the atoms that the zero-point terms cover, with those under 50 cm⁻¹ raised to that. The spread is that of the methods with dispersion. It isn't the whole error, since tunnelling, other paths, anharmonic motion and the other atoms' entropy are left out. None is given where a barrier is too low for the theory, or from a molecule that the method binds by under 3kT. They haven't been checked against measurements, and aren't rates of growth or etching.", "tables": [{"of": "From the surface before the step over the saddle. The products lie above this saddle, so the whole step can be far slower.", "rates": [{"celsius": 25, "log10_per_second": {"r²SCAN+rVV10": -12.1, "HSE06-D3(BJ)": -11.8, "rev-vdW-DF2": -9.6, "RPBE": -5.5, "ωB97M-V": -12.4}, "spread_in_decades": 2.8}, {"celsius": 250, "log10_per_second": {"r²SCAN+rVV10": -1.0, "HSE06-D3(BJ)": -0.8, "rev-vdW-DF2": 0.4, "RPBE": 2.8, "ωB97M-V": -1.2}, "spread_in_decades": 1.6}, {"celsius": 600, "log10_per_second": {"r²SCAN+rVV10": 4.9, "HSE06-D3(BJ)": 5.0, "rev-vdW-DF2": 5.8, "RPBE": 7.2, "ωB97M-V": 4.8}, "spread_in_decades": 1.0}]}]}, "states": {"about": "All of these are r²SCAN+rVV10's, unless a key names another method. An atom's number is its place in the cell, and a bonded neighbour is any atom within about 1.3 times the sum of the covalent radii, which at a saddle can be a mere contact. Energies count from the surface before the step, with any arriving gas far away. An imaginary wavenumber is from DFT's curvature along a direction that the optimiser's model gave, so its size is a lower limit. Stiff vibrations are the harmonic ones above 1300 cm⁻¹, of the atoms around the reacting bonds alone. A slab's gap and edges are those of the whole thin slab at its k-points, surface states and underside included, so they aren't the material's own. Where a molecule has no bound empty level, its LUMO is a state of its box. The dipole is the whole cell's, and is positive where its positive end is on top.", "in_order": [{"state": "the surface before the step", "is": "a minimum", "energy_eV": 0.0, "lengths_Å": {"O123–H142": 2.63, "O113–H142": 0.97, "O123–Al102": 2.12, "O123–Al109": 1.89, "O123–Al136": 1.88}, "stiff_vibrations_per_cm": [3692, 3699], "bonded_neighbours_Å": {"Al102": "O83 1.85, O95 1.86, O130 1.89, O88 1.89, O116 1.90, O123 2.12", "Al109": "O128 1.78, O93 1.88, O113 1.88, O80 1.89, O123 1.89, O88 1.93", "O113": "H142 0.97, Al109 1.88, Al134 1.89, Al99 2.08", "O123": "H144 0.97, Al136 1.88, Al109 1.89, Al102 2.12", "Al136": "F143 1.66, O115 1.71, O127 1.73, O123 1.88", "H142": "O113 0.97"}, "bader_charges_e": {"Al102": 2.6, "Al109": 2.6, "O113": -1.51, "O123": -1.51, "Al136": 2.59, "H142": 0.63}, "gap_eV": {"r²SCAN+rVV10": 5.21, "HSE06-D3(BJ)": 6.09}, "band_edges_from_the_vacuum_eV": {"r²SCAN+rVV10": {"highest_filled": -7.43, "lowest_empty": -2.22}, "HSE06-D3(BJ)": {"highest_filled": -8.24, "lowest_empty": -2.15}}, "dipole_e_Å": -0.75}, {"state": "the path's start", "is": "a minimum", "energy_eV": 0.0, "lengths_Å": {"O123–H142": 2.63, "O113–H142": 0.97, "O123–Al102": 2.12, "O123–Al109": 1.89, "O123–Al136": 1.88}}, {"state": "the saddle", "is": "a saddle", "energy_eV": 1.55, "lengths_Å": {"O123–H142": 0.99, "O113–H142": 1.99, "O123–Al102": 2.97, "O123–Al109": 2.51, "O123–Al136": 1.98}, "angles_deg": {"O113–H142–O123": 121, "Al102–O123–H142": 134, "Al109–O123–H142": 70, "Al136–O123–H142": 107}, "imaginary_wavenumber_per_cm": 124, "stiff_vibrations_per_cm": [1525, 3390, 3654], "bonded_neighbours_Å": {"Al102": "O83 1.78, O95 1.83, O88 1.87, O116 1.88, O130 1.90", "Al109": "O113 1.75, O128 1.77, O93 1.81, O80 1.86, O88 1.98", "O113": "Al109 1.75, Al134 1.80, Al99 1.88", "O123": "H144 0.97, H142 0.99, Al136 1.98", "Al136": "F143 1.65, O115 1.71, O127 1.72, O123 1.98", "H142": "O123 0.99"}, "bader_charges_e": {"Al102": 2.59, "Al109": 2.58, "O113": -1.7, "O123": -1.34, "Al136": 2.6, "H142": 0.66}, "gap_eV": {"r²SCAN+rVV10": 4.93, "HSE06-D3(BJ)": 5.83}, "dipole_e_Å": -0.87}, {"state": "the path's end", "is": "a minimum", "energy_eV": 1.52, "lengths_Å": {"O123–H142": 0.97, "O113–H142": 2.8, "O123–Al102": 2.87, "O123–Al109": 2.66, "O123–Al136": 1.95}, "stiff_vibrations_per_cm": [1552, 2985, 3724], "bonded_neighbours_Å": {"Al102": "O83 1.77, O95 1.83, O88 1.84, O116 1.88, O130 1.95", "Al109": "O113 1.74, O128 1.76, O93 1.82, O80 1.86, O88 2.01", "O113": "Al109 1.74, Al134 1.79, Al99 1.85", "O123": "H142 0.97, H144 1.01, Al136 1.95", "Al136": "F143 1.65, O127 1.71, O115 1.72, O123 1.95", "H142": "O123 0.97"}, "bader_charges_e": {"Al102": 2.58, "Al109": 2.58, "O113": -1.71, "O123": -1.35, "Al136": 2.6, "H142": 0.65}, "gap_eV": {"r²SCAN+rVV10": 4.9, "HSE06-D3(BJ)": 5.79}, "dipole_e_Å": -0.89}, {"state": "the surface after the step", "is": "a minimum", "bonded_neighbours_Å": {"Al102": "O83 1.79, O95 1.84, O88 1.86, O130 1.88, O116 1.89", "Al109": "O113 1.74, O128 1.77, O93 1.80, O80 1.87, O88 1.98", "O113": "Al109 1.74, Al134 1.79, Al99 1.84", "Al136": "F143 1.64, O115 1.72, O127 1.73, O122 1.90"}, "bader_charges_e": {"Al102": 2.59, "Al109": 2.57, "O113": -1.71, "Al136": 2.59}, "gap_eV": {"r²SCAN+rVV10": 4.77, "HSE06-D3(BJ)": 5.73}, "band_edges_from_the_vacuum_eV": {"r²SCAN+rVV10": {"highest_filled": -7.34, "lowest_empty": -2.58}, "HSE06-D3(BJ)": {"highest_filled": -8.17, "lowest_empty": -2.44}}, "dipole_e_Å": -0.93, "other_bonds_since_the_reactants": "O122–Al136 formed"}, {"state": "the leaving gas", "is": "a molecule of H₂O", "lengths_Å": {"O123–H142": 0.96}, "stiff_vibrations_per_cm": [1642, 3812, 3913], "bonded_neighbours_Å": {"O123": "H142 0.96, H144 0.96", "H142": "O123 0.96"}, "bader_charges_e": {"O123": -1.14, "H142": 0.57}, "homo_lumo_gap_eV": {"r²SCAN+rVV10": 7.22, "HSE06-D3(BJ)": 7.97}}]}, "structures": {"about": "Positions in Å of the reacting groups and the atoms that hold them, with the vacuum along +z. The minima and saddles are r²SCAN+rVV10's. The slab is periodic in its plane, so two bonded atoms may be printed a cell apart.", "the path's start": "O80 3.87 1.69 10.51; O83 7.49 4.79 10.45; O88 4.72 4.09 10.50; O93 2.20 3.57 10.49; O95 6.68 2.06 10.46; Al99 2.70 0.47 11.38; Al102 6.35 3.65 11.36; Al109 3.55 3.11 11.71; O113 2.40 2.03 12.73; O115 6.92 0.46 12.57; O116 6.03 5.07 12.57; O123 5.08 2.62 12.72; O127 4.09 0.03 12.57; O128 3.22 4.61 12.62; O130 7.65 3.09 12.60; Al134 0.73 2.66 13.33; Al136 5.42 0.87 13.29; H142 2.78 1.59 13.50; F143 5.31 1.08 14.93; H144 5.24 3.22 13.46", "the saddle": "O80 3.89 1.70 10.53; O83 7.51 4.80 10.41; O88 4.72 4.07 10.52; O93 2.18 3.61 10.40; O95 6.66 2.06 10.46; Al99 2.70 0.52 11.55; Al102 6.39 3.70 11.25; Al109 3.40 3.10 11.64; O113 2.45 2.02 12.64; O115 6.90 0.45 12.58; O116 6.01 5.01 12.54; O123 4.94 2.36 13.48; O127 4.11 -0.05 12.62; O128 3.22 4.58 12.60; O130 7.57 3.08 12.60; Al134 0.88 2.59 13.30; Al136 5.48 0.46 13.52; H142 4.01 2.42 13.82; F143 5.56 0.23 15.15; H144 5.49 3.07 13.86", "the path's end": "O80 3.90 1.70 10.53; O83 7.52 4.80 10.41; O88 4.71 4.07 10.51; O93 2.19 3.60 10.41; O95 6.65 2.06 10.47; Al99 2.70 0.52 11.55; Al102 6.38 3.71 11.21; Al109 3.40 3.08 11.67; O113 2.44 2.00 12.63; O115 6.90 0.45 12.58; O116 6.02 5.02 12.51; O123 5.22 2.40 13.48; O127 4.10 -0.06 12.62; O128 3.23 4.57 12.61; O130 7.56 3.07 12.62; Al134 0.89 2.58 13.31; Al136 5.46 0.46 13.53; H142 4.65 2.82 14.14; F143 5.53 0.20 15.15; H144 6.13 2.84 13.47"}, "run_times": ["search for the lowest product with the learned potential PET-MAD and D3(BJ), 3 runs (142 to 144 atoms): 325 to 592 s each on 16 vCPUs (AMD EPYC, Intel Xeon).", "r²SCAN+rVV10 relaxation, with the learned potential PET-MAD choosing the steps, 15 runs (140 to 144 atoms): 37 to 285 s each on 16 vCPUs (AMD EPYC, Intel Xeon, Intel Xeon 6975P-C).", "r²SCAN+rVV10 single point, with a search for lower electronic states, 20 runs (140 to 144 atoms): 42 to 130 s each on 16 vCPUs (AMD EPYC, Intel Xeon).", "r²SCAN+rVV10 relaxation of a molecule in the DFT code, with the learned potential PET-MAD choosing the steps, 2 runs (2 to 3 atoms): 11 to 15 s each on 8 vCPUs (AMD EPYC).", "r²SCAN+rVV10 single point of a molecule in the DFT code, with a search for lower electronic states, 2 runs (2 to 3 atoms): 17 to 24 s each on 8 vCPUs (AMD EPYC, Intel Xeon).", "relaxations with the learned potential PET-MAD and D3(BJ), 3 runs (141 to 144 atoms): 359 to 797 s each on 8 vCPUs (AMD EPYC).", "search for the step's paths with the learned potential PET-MAD and D3(BJ) (144 atoms): 1,933 s on 16 vCPUs (Intel Xeon).", "starts for a second search with the learned potential PET-MAD and D3(BJ) (144 atoms): 405 s on 8 vCPUs (AMD EPYC).", "searches for saddles and their ends with a learned potential, and not DFT (144 atoms): 21 s on one shared H100.", "single points on a second search's paths with the learned potential PET-MAD and D3(BJ) (144 atoms): 153 s on 4 vCPUs (AMD EPYC).", "r²SCAN+rVV10 search for saddles and their ends in the DFT code, with the learned potential PET-MAD choosing the steps (144 atoms): 641 s on 16 vCPUs (AMD EPYC).", "first guesses at the step's saddles with the learned potential PET-MAD and D3(BJ) (144 atoms): 430 s on 16 vCPUs (AMD EPYC).", "relaxations with a learned potential, and not DFT (141 atoms): 10 s on one shared H100.", "checks of the proposed structures with the learned potential PET-MAD and D3(BJ) (144 atoms): 43 s on 8 vCPUs (Intel Xeon).", "rev-vdW-DF2 single point, with a search for lower electronic states, 2 runs (141 to 144 atoms): 39 to 69 s each on 16 vCPUs (AMD EPYC, Intel Xeon).", "RPBE single point, with a search for lower electronic states, 2 runs (141 to 144 atoms): 23 to 60 s each on 16 vCPUs (AMD EPYC, Intel Xeon).", "HSE06-D3(BJ) single point, with a search for lower electronic states (141 atoms): 14 s on one H100.", "ωB97M-V single point, with a search for lower electronic states (141 atoms): 21 s on one H100.", "rev-vdW-DF2 single point of a molecule in the DFT code, with a search for lower electronic states (3 atoms): 11 s on 8 vCPUs (AMD EPYC).", "RPBE single point of a molecule in the DFT code, with a search for lower electronic states (3 atoms): 7 s on 8 vCPUs (AMD EPYC).", "HSE06-D3(BJ) single point of a molecule in the DFT code, with a search for lower electronic states (3 atoms): 12 s on 8 vCPUs (AMD EPYC).", "ωB97M-V single point of a molecule in the DFT code, with a search for lower electronic states (3 atoms): 33 s on 8 vCPUs (AMD EPYC).", "HSE06-D3(BJ) single point, with a search for lower electronic states (144 atoms): 12 s on one H200.", "ωB97M-V single point, with a search for lower electronic states (144 atoms): 25 s on one H200.", "rev-vdW-DF2 single points on 3 structures in the DFT code, with a search for lower electronic states (144 atoms): 143 s on 16 vCPUs (Intel Xeon).", "RPBE single points on 3 structures in the DFT code, with a search for lower electronic states (144 atoms): 143 s on 16 vCPUs (Intel Xeon).", "HSE06-D3(BJ) single points on 3 structures in the DFT code, with a search for lower electronic states (144 atoms): 33 s on one H200.", "ωB97M-V single points on 3 structures in the DFT code, with a search for lower electronic states (144 atoms): 59 s on one H200.", "r²SCAN+rVV10 force constants by finite differences in the DFT code, 4 runs (141 to 144 atoms): 686 to 2,814 s each on 16 vCPUs (AMD EPYC, Intel Xeon).", "r²SCAN+rVV10 force constants by finite differences in the DFT code (3 atoms): 40 s on 8 vCPUs (AMD EPYC)."]}